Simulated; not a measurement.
{"formula": "Cu(BF4)2", "space_group": "C2/m", "property": "altermagnetism and spin splitting", "method": {"name": "r²SCAN+rVV10", "program": "dft", "known_error": "Its classing of a given order agreed with a second analysis for all 137 antiferromagnets in our tests, so it is as sure as the calculated order and structure."}, "notes": ["The remaining notes are on the crystal's structure and ground state.", "Without a U, the gap in r²SCAN+rVV10 of a compound with moments on an open d shell can be several times too narrow.", "r²SCAN+rVV10 can choose the wrong magnetic order, or give one to a crystal that really has none."], "values": {"is_altermagnet": false, "largest_spin_moment_within_a_sphere_μB": 0.8}, "structure": {"cell": {"a": 9.411, "b": 5.893, "c": 4.588, "beta": 103.92}, "sites": [["Cu", "2a", 0, 0, 0], ["B", "4i", 0.1964, 0, 0.6625], ["F", "4i", 0.1615, 0, 0.3334], ["F", "4i", 0.3427, 0, 0.7598], ["F", "8j", 0.1263, 0.1887, 0.7555]], "relaxed_in": "r²SCAN+rVV10", "starting_structure": "a calculated one from the Alexandria database"}, "ground_state": {"method": "r²SCAN+rVV10", "program": "dft", "energy_above_hull_meV_per_atom": 38, "magnetic_order": "antiferromagnetic"}, "notes_on_the_results": {"notes": ["In the calculated order, spins are opposed in all of the Cu–Cu pairs at 4.59 Å and in half at 5.55 Å. The real crystal's pattern can be another.", "It isn't an altermagnet, since a translation takes one spin's atoms to the other's, which makes the two spins' bands the same at every k-point. None of the orders that were searched is one."]}}